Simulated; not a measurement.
{"series": "Capture at the (+2/+1) level of F on a group-IV site, in several hosts", "what_changes": "the host", "about": "These values are gathered from the members' own records, and the series may have further members that aren't given here. A pair of members is compared in the methods that have both. The methods disagree on it if two put it in opposite orders, each by more than any stated margin, and it's otherwise too close to tell if one is within that margin. Signs are counted likewise. A percentage is null where the mean size is within the margin. Agreement between methods doesn't show that they're right.", "quantities": [{"quantity": "the level above the valence band, in eV", "methods_and_checks": ["DFT, in supercells of 120 to 224 sites, with the screened hybrid HSE06, r²SCAN with 1/ε∞ of exact exchange (DD-r²SCAN), the middle-range hybrid HISS and plain r²SCAN. Each has its own band edges and its own curves, along the line between the two charges' minima. A small v is a vacancy. HSE06's levels passed their lab check, missing 55 measured ones, mostly in Si, Ge and GaN, by 0.13 eV on average (10% of the gap), while HISS's and r²SCAN's failed it. HSE06's differences within a host missed by 0.14 eV, nearly their own mean size, its only three in oxides were about 0.4 eV too shallow, and no gate oxide or silicon nitride was checked."], "members": [{"member": "F_C in 3C-SiC", "note": "Its own record has further notes.", "HSE06": 1.26, "DD-r²SCAN": 1.33, "HISS": 1.53, "r²SCAN": 0.89}, {"member": "F_C in 4H-SiC", "note": "It lies on the quasi-cubic site of C. +2 is never the stable charge. Its own record has further notes.", "HSE06": 1.02, "DD-r²SCAN": 1.18, "HISS": 1.34, "r²SCAN": 0.68}, {"member": "F_C in diamond", "note": "Its own record has further notes. It's outside the gap in r²SCAN.", "HSE06": 0.2, "DD-r²SCAN": 0.2, "HISS": 0.27, "r²SCAN": -0.23}], "agreement": {"margin": 0.03, "all methods": {"on_each_member's_sign": {"agree": 2, "disagree": 1}, "on_each_pair's_order": {"agree": 3, "disagree": 0}}, "DD-r²SCAN against HSE06": {"on_each_member's_sign": {"agree": 3, "disagree": 0}, "on_each_pair's_order": {"agree": 3, "disagree": 0}, "mean_difference": 0.0767, "mean_absolute_difference_as_percent_of_the_mean_size": 9.3, "mean_absolute_difference_in_changes_between_members_as_percent_of_their_mean_size": 15.1}, "HISS against HSE06": {"on_each_member's_sign": {"agree": 3, "disagree": 0}, "on_each_pair's_order": {"agree": 3, "disagree": 0}, "mean_difference": 0.22, "mean_absolute_difference_as_percent_of_the_mean_size": 26.6, "mean_absolute_difference_in_changes_between_members_as_percent_of_their_mean_size": 23.6}, "r²SCAN against HSE06": {"on_each_member's_sign": {"agree": 2, "disagree": 1}, "on_each_pair's_order": {"agree": 3, "disagree": 0}, "mean_difference": -0.38, "mean_absolute_difference_as_percent_of_the_mean_size": 46.0, "mean_absolute_difference_in_changes_between_members_as_percent_of_their_mean_size": 8.5}}}, {"quantity": "the mean of the two charges' relaxation energies, in eV", "methods_and_checks": ["DFT, in supercells of 120 to 224 sites, with the screened hybrid HSE06, r²SCAN with 1/ε∞ of exact exchange (DD-r²SCAN), the middle-range hybrid HISS and plain r²SCAN. Each has its own band edges and its own curves, along the line between the two charges' minima. A small v is a vacancy. These missed their lab check: 20 in HSE06, mostly in GaN, were too large by 0.17 eV on average (53% of their mean), as an offset and not a factor, though changes within a host were good to 28%."], "members": [{"member": "F_C in 3C-SiC", "note": "Its own record has further notes.", "HSE06": 0.75, "DD-r²SCAN": 0.78, "HISS": 0.9, "r²SCAN": 0.64}, {"member": "F_C in 4H-SiC", "note": "It lies on the quasi-cubic site of C. +2 is never the stable charge. Its own record has further notes.", "HSE06": 0.89, "DD-r²SCAN": 0.89, "HISS": 0.99, "r²SCAN": 0.81}, {"member": "F_C in diamond", "note": "Its own record has further notes.", "HSE06": 0.16, "DD-r²SCAN": 0.19, "HISS": 0.28, "r²SCAN": 0.12}], "agreement": {"margin": 0.03, "all methods": {"on_each_member's_sign": {"agree": 3, "disagree": 0}, "on_each_pair's_order": {"agree": 3, "disagree": 0}}, "DD-r²SCAN against HSE06": {"on_each_member's_sign": {"agree": 3, "disagree": 0}, "on_each_pair's_order": {"agree": 3, "disagree": 0}, "mean_difference": 0.02, "mean_absolute_difference_as_percent_of_the_mean_size": 3.3, "mean_absolute_difference_in_changes_between_members_as_percent_of_their_mean_size": 4.1}, "HISS against HSE06": {"on_each_member's_sign": {"agree": 3, "disagree": 0}, "on_each_pair's_order": {"agree": 3, "disagree": 0}, "mean_difference": 0.123, "mean_absolute_difference_as_percent_of_the_mean_size": 20.6, "mean_absolute_difference_in_changes_between_members_as_percent_of_their_mean_size": 6.8}, "r²SCAN against HSE06": {"on_each_member's_sign": {"agree": 3, "disagree": 0}, "on_each_pair's_order": {"agree": 3, "disagree": 0}, "mean_difference": -0.0767, "mean_absolute_difference_as_percent_of_the_mean_size": 12.8, "mean_absolute_difference_in_changes_between_members_as_percent_of_their_mean_size": 9.6}}}, {"quantity": "the classical barrier to capturing a hole, in eV, where the level is in the gap and the curves give one under 2.5", "methods_and_checks": ["DFT, in supercells of 120 to 224 sites, with the screened hybrid HSE06, r²SCAN with 1/ε∞ of exact exchange (DD-r²SCAN), the middle-range hybrid HISS and plain r²SCAN. Each has its own band edges and its own curves, along the line between the two charges' minima. A small v is a vacancy. These missed their lab check: half of 16 in HSE06 were 0.12 to 2.3 eV where the measured activation energy is under 0.09, so a high one doesn't show that the real capture is slow."], "members": [{"member": "F_C in 3C-SiC", "note": "Its own record has further notes. HSE06's and DD-r²SCAN's rest on an extended curve.", "HSE06": 0.01, "DD-r²SCAN": 0.03, "HISS": 0.04, "r²SCAN": 0.0}, {"member": "F_C in 4H-SiC", "note": "It lies on the quasi-cubic site of C. +2 is never the stable charge. Its own record has further notes. DD-r²SCAN's and HISS's rest on an extended curve.", "HSE06": 0.0, "DD-r²SCAN": 0.0, "HISS": 0.01, "r²SCAN": 0.02}, {"member": "F_C in diamond", "note": "Its own record has further notes.", "HSE06": 0.02, "DD-r²SCAN": 0.01, "HISS": 0.0}], "agreement": {"margin": 0.03, "all methods": {"on_each_member's_sign": {"agree": 0, "disagree": 0, "too_close_to_tell": 3}, "on_each_pair's_order": {"agree": 0, "disagree": 0, "too_close_to_tell": 3}}, "DD-r²SCAN against HSE06": {"on_each_member's_sign": {"agree": 0, "disagree": 0, "too_close_to_tell": 3}, "on_each_pair's_order": {"agree": 0, "disagree": 0, "too_close_to_tell": 3}, "mean_difference": 0.00333, "mean_absolute_difference_as_percent_of_the_mean_size": null, "mean_absolute_difference_in_changes_between_members_as_percent_of_their_mean_size": null}, "HISS against HSE06": {"on_each_member's_sign": {"agree": 0, "disagree": 0, "too_close_to_tell": 3}, "on_each_pair's_order": {"agree": 0, "disagree": 0, "too_close_to_tell": 3}, "mean_difference": 0.00667, "mean_absolute_difference_as_percent_of_the_mean_size": null, "mean_absolute_difference_in_changes_between_members_as_percent_of_their_mean_size": null}, "r²SCAN against HSE06": {"on_each_member's_sign": {"agree": 0, "disagree": 0, "too_close_to_tell": 2}, "on_each_pair's_order": {"agree": 0, "disagree": 0, "too_close_to_tell": 1}, "mean_difference": 0.005, "mean_absolute_difference_as_percent_of_the_mean_size": null, "mean_absolute_difference_in_changes_between_members_as_percent_of_their_mean_size": null}}}]}